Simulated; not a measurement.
{"material": "TiN(001) on KCl(001) (rock salt structure)", "family": "metal films on oxides and halides", "design": {"metal": "TiN(001)", "substrate": "KCl(001)"}, "interface": "TiN(001) on KCl(001) (rock salt structure)", "metal_structure": "rock salt", "model": "A clean film on a clean face, at 0 K. It is strained to a common cell with at least six of its atoms to a layer, and never to a smaller one or a multiple of that, even where the two lattices match, so it usually meets the face at many different sites. The work of adhesion is the work to part them, or twice the metal's surface energy if that is less. The contact angle follows from it by the Young–Dupré equation.", "method": "r²SCAN+rVV10 with PAW, in the DFT code. The learned potential PET-MAD searched for the face's reconstruction and the film's placing, and DFT relaxed the lowest that it found, with the ceramic's lower half held and the film's outer layers rigid. There is no dipole correction. Each material's crystal, the ceramic's surface energy and the metal's were calculated once beforehand, and aren't among this design's timed runs. The crystals are from the DFT code, and a surface energy whose method isn't given above is from the DFT code.", "check_against_measurements": {"summary": "The work of adhesion was compared with published wetting, mostly read at second hand (Harding 1970, Ogino 1973, Li 1992, Gladkikh 2015, and others). Nearly all is of liquid drops, whose works were divided by 0.78, the median ratio of the liquids' measured tensions to the calculated surface energies. On 46 pairs, changes were 0.73 J/m² off, against 0.84 for predicting none, but changes of substrate alone were no better than predicting none, and Fe, Co and Ni on silica came out about 1 J/m² too low. So the least change is supported only for a change of metal. A single contact angle, fitted to all pairs, does better, at 0.60. Pairs that reacted in the laboratory were left out, though some are allowed here, such as Ti on MgO. The angle was not scored, and the height and the barrier are unchecked. Three pairs that were found later, on Y₂O₃ and BaTiO₃, were missed by 0.4 to 0.6 J/m², and leave those figures nearly as they are. Only 16 of the listed crystals were compared, so the rest are unchecked, as are films of Sb, Bi and compounds.", "properties": {"work of adhesion": {"bar": "missed, with an error in a change of 0.73 J/m² where at most 0.45 was allowed, and 73% of signs right where 80% were needed", "least_change_taken_as_resolved": "0.8 J/m²"}}, "failed": {"a work of adhesion's change between two substrates": "an error in a change of 0.68 J/m², against a bar of 0.45 and 0.60 for predicting no change"}}, "warnings": ["The film is perfectly ordered, and none of its elements is let gather at a face. Its contact angle is only formal."], "work_of_adhesion_J_per_m2": 0.34, "work_to_part_J_per_m2": 0.34, "work_to_part_before_sides_relax_J_per_m2": 0.38, "work_to_part_by_PET_MAD_J_per_m2": 0.15, "given_back_as_sides_relax_J_per_m2": {"film": 0.03, "ceramic": 0.01}, "contact_angle_degrees": 144, "metal_surface_energy_J_per_m2": 1.78, "ceramic_surface_energy_mean_of_both_faces_J_per_m2": 0.21, "first_layer_above_highest_ceramic_atom_angstrom": 3.07, "first_layer_to_nearest_ceramic_atom": {"N–K": {"least_angstrom": 3.03, "mean_angstrom": 3.52, "film_atoms": 9, "film_atoms_near_the_least": 3, "near_means_within_angstrom": 0.35}, "N–Cl": {"least_angstrom": 3.28, "mean_angstrom": 3.56, "film_atoms": 9, "film_atoms_near_the_least": 4, "near_means_within_angstrom": 0.35}, "Ti–K": {"least_angstrom": 3.35, "mean_angstrom": 3.68, "film_atoms": 9, "film_atoms_near_the_least": 5, "near_means_within_angstrom": 0.35}, "Ti–Cl": {"least_angstrom": 3.16, "mean_angstrom": 3.71, "film_atoms": 9, "film_atoms_near_the_least": 4, "near_means_within_angstrom": 0.35}}, "in_the_top_angstrom_of_a_cell_of_the_bare_face": "1 Cl and 1 K", "area_angstrom2": 77.8, "film_principal_strains": [-0.0162, -0.0162], "angle_as_laid_between_film_shortest_in_plane_bond_and_face_shortest_repeat_degrees": 45.0, "k_mesh": [3, 3, 1], "electron_barrier_with_HSE06_edges_eV": 1.7, "ceramic_HSE06_gap_on_its_mesh_eV": 6.6, "barrier_range_over_the_middle_atoms_eV": 0.16, "barrier_definition": "The bulk's HSE06 conduction edge, lined up on the electrostatic potential at the slab's middle atoms, less the slab's r²SCAN+rVV10 Fermi level. The range is the span of those atoms' line-ups. That span is between single sites of a thin, relaxed slab, and isn't the mean's error. In 173 test designs the innermost atoms alone moved the mean by at most about 0.25 eV.", "structure_relaxed_by_PET_MAD": {"cell_angstrom": [[8.818, 0.0, 0.0], [0.0, 8.818, 0.0], [0.0, 0.0, 26.964]], "elements": ["K", "K", "K", "K", "Cl", "Cl", "Cl", "Cl", "K", "K", "K", "K", "Cl", "Cl", "Cl", "Cl", "K", "K", "K", "K", "Cl", "Cl", "Cl", "Cl", "Ti", "Ti", "Ti", "Ti", "Ti", "Ti", "Ti", "Ti", "Ti", "N", "N", "N", "N", "N", "N", "N", "N", "N", "Ti", "Ti", "Ti", "Ti", "Ti", "Ti", "Ti", "Ti", "Ti", "N", "N", "N", "N", "N", "N", "N", "N", "N", "Ti", "Ti", "Ti", "Ti", "Ti", "Ti", "Ti", "Ti", "Ti", "N", "N", "N", "N", "N", "N", "N", "N", "N", "Ti", "Ti", "Ti", "Ti", "Ti", "Ti", "Ti", "Ti", "Ti", "N", "N", "N", "N", "N", "N", "N", "N", "N"], "positions_angstrom": [[2.206, 2.204, 5.518], [2.206, 6.613, 5.518], [6.615, 2.204, 5.518], [6.615, 6.613, 5.518], [0.0, 0.0, 5.5], [0.0, 4.409, 5.5], [4.409, 0.0, 5.5], [4.409, 4.409, 5.5], [0.0, 0.0, 8.635], [0.0, 4.409, 8.635], [4.409, 0.0, 8.635], [4.409, 4.409, 8.635], [2.204, 2.204, 8.635], [2.204, 6.613, 8.635], [6.613, 2.204, 8.635], [6.613, 6.613, 8.635], [2.236, 2.174, 11.734], [2.222, 6.589, 11.684], [6.647, 2.168, 11.686], [6.641, 6.579, 11.734], [0.061, -0.067, 11.784], [0.068, 4.41, 11.815], [4.396, -0.079, 11.832], [4.382, 4.43, 11.894], [9.689, 10.894, 15.228], [9.687, 7.963, 15.175], [9.686, 13.828, 15.163], [6.756, 10.895, 15.26], [6.756, 7.961, 15.228], [6.757, 13.831, 15.222], [12.637, 10.893, 15.222], [12.64, 7.964, 15.159], [12.641, 13.826, 15.141], [11.161, 9.436, 14.998], [11.163, 6.489, 14.947], [11.161, 12.354, 14.988], [8.214, 9.438, 15.052], [8.216, 6.491, 14.998], [8.214, 12.354, 15.046], [5.299, 9.438, 15.046], [5.299, 6.491, 14.988], [5.299, 12.353, 15.043], [11.165, 12.379, 17.21], [11.164, 9.414, 17.217], [11.166, 6.484, 17.181], [8.232, 12.375, 17.244], [8.231, 9.418, 17.249], [8.234, 6.485, 17.217], [5.273, 12.376, 17.239], [5.274, 9.417, 17.244], [5.27, 6.484, 17.21], [9.699, 10.896, 17.22], [9.698, 7.952, 17.195], [9.698, 13.837, 17.191], [6.754, 10.896, 17.235], [6.755, 7.951, 17.219], [6.755, 13.838, 17.217], [12.63, 10.895, 17.217], [12.631, 7.952, 17.19], [12.631, 13.837, 17.184], [9.695, 10.896, 19.351], [9.695, 7.956, 19.351], [9.695, 13.835, 19.351], [6.756, 10.896, 19.351], [6.756, 7.956, 19.351], [6.756, 13.835, 19.351], [12.634, 10.896, 19.351], [12.634, 7.956, 19.351], [12.634, 13.835, 19.351], [11.165, 9.426, 19.352], [11.165, 6.487, 19.352], [11.165, 12.365, 19.352], [8.225, 9.426, 19.352], [8.225, 6.487, 19.352], [8.225, 12.365, 19.352], [5.286, 9.426, 19.352], [5.286, 6.487, 19.352], [5.286, 12.365, 19.352], [11.165, 12.365, 21.464], [11.165, 9.426, 21.464], [11.165, 6.487, 21.464], [8.225, 12.365, 21.464], [8.225, 9.426, 21.464], [8.225, 6.487, 21.464], [5.286, 12.365, 21.464], [5.286, 9.426, 21.464], [5.286, 6.487, 21.464], [9.695, 10.896, 21.464], [9.695, 7.956, 21.464], [9.695, 13.835, 21.464], [6.756, 10.896, 21.464], [6.756, 7.956, 21.464], [6.756, 13.835, 21.464], [12.634, 10.896, 21.464], [12.634, 7.956, 21.464], [12.634, 13.835, 21.464]]}, "structure_relaxed_by_DFT": {"cell_angstrom": [[8.818, 0.0, 0.0], [0.0, 8.818, 0.0], [0.0, 0.0, 26.964]], "elements": ["K", "K", "K", "K", "Cl", "Cl", "Cl", "Cl", "K", "K", "K", "K", "Cl", "Cl", "Cl", "Cl", "K", "K", "K", "K", "Cl", "Cl", "Cl", "Cl", "Ti", "Ti", "Ti", "Ti", "Ti", "Ti", "Ti", "Ti", "Ti", "N", "N", "N", "N", "N", "N", "N", "N", "N", "Ti", "Ti", "Ti", "Ti", "Ti", "Ti", "Ti", "Ti", "Ti", "N", "N", "N", "N", "N", "N", "N", "N", "N", "Ti", "Ti", "Ti", "Ti", "Ti", "Ti", "Ti", "Ti", "Ti", "N", "N", "N", "N", "N", "N", "N", "N", "N", "Ti", "Ti", "Ti", "Ti", "Ti", "Ti", "Ti", "Ti", "Ti", "N", "N", "N", "N", "N", "N", "N", "N", "N"], "positions_angstrom": [[2.206, 2.204, 5.518], [2.206, 6.613, 5.518], [6.615, 2.204, 5.518], [6.615, 6.613, 5.518], [0.0, 0.0, 5.5], [0.0, 4.409, 5.5], [4.409, 0.0, 5.5], [4.409, 4.409, 5.5], [0.0, 0.0, 8.635], [0.0, 4.409, 8.635], [4.409, 0.0, 8.635], [4.409, 4.409, 8.635], [2.204, 2.204, 8.635], [2.204, 6.613, 8.635], [6.613, 2.204, 8.635], [6.613, 6.613, 8.635], [2.2, 2.214, 11.737], [2.193, 6.624, 11.722], [6.598, 2.218, 11.713], [6.603, 6.618, 11.737], [0.024, -0.025, 11.723], [0.036, 4.454, 11.768], [4.363, -0.038, 11.774], [4.35, 4.468, 11.833], [9.69, 10.886, 15.016], [9.686, 7.966, 14.951], [9.684, 13.814, 14.93], [6.767, 10.886, 15.058], [6.767, 7.963, 15.015], [6.767, 13.817, 15.003], [12.653, 10.885, 15.003], [12.656, 7.968, 14.927], [12.658, 13.812, 14.903], [11.169, 9.431, 14.807], [11.169, 6.483, 14.741], [11.169, 12.343, 14.793], [8.223, 9.43, 14.884], [8.222, 6.483, 14.808], [8.222, 12.344, 14.87], [5.309, 9.431, 14.869], [5.31, 6.483, 14.792], [5.31, 12.343, 14.855], [11.176, 12.375, 16.984], [11.176, 9.407, 16.996], [11.177, 6.476, 16.936], [8.245, 12.373, 17.028], [8.245, 9.407, 17.036], [8.246, 6.477, 16.996], [5.279, 12.374, 17.019], [5.279, 9.407, 17.027], [5.278, 6.477, 16.983], [9.707, 10.89, 17.01], [9.709, 7.944, 16.988], [9.709, 13.832, 16.981], [6.763, 10.89, 17.027], [6.762, 7.945, 17.01], [6.762, 13.832, 17.006], [12.639, 10.89, 17.006], [12.638, 7.944, 16.98], [12.638, 13.832, 16.973], [9.703, 10.889, 19.138], [9.703, 7.95, 19.138], [9.703, 13.828, 19.138], [6.764, 10.889, 19.138], [6.764, 7.95, 19.138], [6.764, 13.828, 19.138], [12.642, 10.889, 19.138], [12.642, 7.95, 19.138], [12.642, 13.828, 19.138], [11.172, 9.419, 19.138], [11.172, 6.48, 19.138], [11.172, 12.358, 19.138], [8.233, 9.419, 19.138], [8.233, 6.48, 19.138], [8.233, 12.358, 19.138], [5.294, 9.419, 19.138], [5.294, 6.48, 19.138], [5.294, 12.358, 19.138], [11.172, 12.358, 21.25], [11.172, 9.419, 21.25], [11.172, 6.48, 21.25], [8.233, 12.358, 21.25], [8.233, 9.419, 21.25], [8.233, 6.48, 21.25], [5.294, 12.358, 21.25], [5.294, 9.419, 21.25], [5.294, 6.48, 21.25], [9.703, 10.889, 21.25], [9.703, 7.95, 21.25], [9.703, 13.828, 21.25], [6.764, 10.889, 21.25], [6.764, 7.95, 21.25], [6.764, 13.828, 21.25], [12.642, 10.889, 21.25], [12.642, 7.95, 21.25], [12.642, 13.828, 21.25]]}, "run_times": ["search of a film's placings with PET-MAD (96 atoms): 33 s on 16 vCPUs (Intel Xeon).", "r²SCAN+rVV10 relaxation of a slab, 5 runs (24 to 96 atoms): 23 to 113 s each on 16 vCPUs (AMD EPYC).", "r²SCAN+rVV10 relaxation of a joined cell (96 atoms): 289 s on 16 vCPUs (AMD EPYC).", "r²SCAN+rVV10 relaxation of a bare slab, 2 runs (24 atoms): 34 to 41 s each on 16 vCPUs (AMD EPYC).", "r²SCAN+rVV10 relaxation of a bare film in the DFT code, 2 runs (72 atoms): 96 to 190 s each on 16 vCPUs (AMD EPYC, Intel Xeon).", "r²SCAN+rVV10 single point of a crystal (2 atoms): 5 s on 16 vCPUs (AMD EPYC).", "HSE06 single point of a crystal (2 atoms): 5 s on 16 vCPUs (AMD EPYC).", "r²SCAN+rVV10 single point of a joined cell (96 atoms): 39 s on 16 vCPUs (AMD EPYC)."]}